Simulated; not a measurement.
{"formula": "Bi14WO24", "space_group": "P1", "property": "piezoelectric response", "method": {"name": "r²SCAN, from the Berry phases and stresses of strained cells, the Born charges and the vibrations at Γ, at 0 K", "program": "dft", "known_error": "In our tests of r²SCAN on three crystals like wurtzite, d₃₃ was 2 to 20% from the measured one, and a soft crystal's coefficients, or those whose electrons' and atoms' parts largely cancel, can be much further off."}, "notes": ["The coefficients are the independent ones of one domain, in Voigt's notation, with x along a and y in the plane of a and b. e is for a held strain, and d for a free crystal. Both change sign in the inverted crystal.", "The values leave out spin–orbit coupling.", "The remaining notes are on the crystal's structure and ground state.", "With spin–orbit coupling a gap in r²SCAN is usually too narrow, so it needn't be nearer the real one than the gap without."], "caution": "Some of these results are doubtful; see the notes after them.", "values": {"largest_longitudinal_e_C_per_m2": null, "largest_longitudinal_d_pC_per_N": null, "largest_shear_d_pC_per_N": null, "size_of_hydrostatic_d_pC_per_N": null, "largest_longitudinal_g_mV_m_per_N": null, "largest_thickness_coupling_k2_percent": null, "largest_shear_thickness_coupling_k2_percent": null, "largest_clamped_film_e31f_C_per_m2": null, "largest_harvesting_figure_GPa": null, "e_C_per_m2": null, "d_pC_per_N": null}, "structure": {"cell": {"a": 8.773, "b": 8.8, "c": 10.597, "alpha": 114.23, "beta": 114.21, "gamma": 89.84}, "sites": [["Bi", "1a", 0, 0, 0], ["Bi", "1a", 0.0245, 0.4951, 0.3381], ["Bi", "1a", 0.0817, 0.9403, 0.6553], ["Bi", "1a", 0.1195, 0.4359, 0.0056], ["Bi", "1a", 0.2098, 0.872, 0.3162], ["Bi", "1a", 0.2791, 0.3493, 0.6588], ["Bi", "1a", 0.3452, 0.7786, 0.0061], ["Bi", "1a", 0.4249, 0.2823, 0.3375], ["Bi", "1a", 0.4896, 0.7442, 0.6555], ["Bi", "1a", 0.6183, 0.6896, 0.3416], ["Bi", "1a", 0.6874, 0.1558, 0.6603], ["Bi", "1a", 0.7745, 0.6607, -0.0007], ["Bi", "1a", 0.8266, 0.0866, 0.3356], ["Bi", "1a", 0.9086, 0.5609, 0.6925], ["W", "1a", 0.54, 0.1918, 0.9698], ["O", "1a", 0.0141, 0.6211, 0.1609], ["O", "1a", 0.0412, 0.033, 0.4832], ["O", "1a", 0.0638, 0.403, 0.5131], ["O", "1a", 0.1016, 0.8205, 0.8466], ["O", "1a", 0.1576, 0.518, 0.846], ["O", "1a", 0.1776, 0.3402, 0.244], ["O", "1a", 0.2252, 0.7109, 0.4849], ["O", "1a", 0.2555, 0.9786, 0.1557], ["O", "1a", 0.3127, 0.6776, 0.1627], ["O", "1a", 0.3793, 0.222, 0.4908], ["O", "1a", 0.4244, 0.3452, 0.0391], ["O", "1a", 0.4349, 0.5921, 0.7539], ["O", "1a", 0.4428, 0.0998, 0.7641], ["O", "1a", 0.5566, 0.8886, 0.494], ["O", "1a", 0.5527, 0.5485, 0.5], ["O", "1a", 0.5371, 0.0273, 0.0267], ["O", "1a", 0.6703, 0.8464, 0.245], ["O", "1a", 0.7538, 0.2874, 0.0369], ["O", "1a", 0.7362, 0.2216, 0.5088], ["O", "1a", 0.7988, 0.7623, 0.8463], ["O", "1a", 0.8593, 0.4635, 0.8468], ["O", "1a", 0.8854, 0.7263, 0.5078], ["O", "1a", 0.9345, 0.0957, 0.7559], ["O", "1a", 0.9517, 0.9145, 0.154]], "relaxed_in": "r²SCAN", "starting_structure": "a calculated one from the Materials Project"}, "ground_state": {"method": "r²SCAN", "program": "dft", "energy_above_hull_meV_per_atom": 5, "magnetic_order": "none"}, "notes_on_the_results": {"notes": ["The numbers that follow are only as calculated, and are too unsure to count as results. A small error in the forces would change the coefficients e by more than a quarter, mostly through the vibration at 24 cm⁻¹. That vibration's kinetic energy is 64% O and 29% Bi.", "Piezoelectric stress coefficients, with x along a and y in the plane of a and b: e₁₁ = 0.22, e₁₂ = 0.17, e₁₃ = 0.14, e₁₄ = 0.02, e₁₅ = −0.09, e₁₆ = −0.08, e₂₁ = −0.01, e₂₂ = 0.11, e₂₃ = 0.21, e₂₄ = 0.23, e₂₅ = −0.24, e₂₆ = 0.46, e₃₁ = 0.06, e₃₂ = 0.06, e₃₃ = −0.05, e₃₄ = −0.01, e₃₅ = −0.17 and e₃₆ = −0.01 C/m².", "Elastic constants, with the atoms free and no field: C₁₁ = 75.1, C₁₂ = 21.5, C₁₃ = 35.8, C₂₂ = 78.6, C₂₃ = 35.9, C₃₃ = 85.7, C₄₄ = 24.4, C₅₅ = 23.2 and C₆₆ = 20.9 GPa, among others.", "The longitudinal e is largest in size along (x, y, z) = (0.66, −0.73, 0.20), at +0.52 C/m². Of that, +0.01 comes from the electrons with the atoms held, and +0.51 from the atoms' shifts.", "The coupling k² of a plate's longitudinal thickness vibration is too unsure to count as a result, since a strain or a vibration is so soft that a small error in its stiffness would change it by more than a quarter. A shear thickness vibration's k² is too unsure to count as a result, since a small error in the forces would change it by more than a quarter.", "A clamped film's transverse coefficient e₃₁,f is too unsure to count as a result, since a small error in the forces would change it by more than a quarter.", "The strain coefficients d are too unsure to count one by one, since together they would change by more than a quarter with C₁₁, C₂₂, … C₆₆ each 1 GPa stiffer and the vibrations stiffer by their likely error. Most of that change comes from the vibrations, the lowest of which is at 24 cm⁻¹. So stiffened, the largest longitudinal d would be 8.3 pC/N, a plate's largest voltage coefficient g would be 39.7 mV m/N and the largest shear coefficient would be 13.9 pC/N. The hydrostatic coefficient, which is the polarisation that an equal pressure on all sides gives, is less sensitive, and is 4.6 pC/N in size.", "Those oversensitive figures came out as follows: the longitudinal k² 1.9%, the shear k² 5.7%, e₃₁,f 0.64 C/m², e₃₁,f²/ε 1.8 GPa, the largest longitudinal d 15.7 pC/N, a plate's largest g 67.5 mV m/N and the largest shear coefficient 31.9 pC/N.", "The lowest vibration at Γ, at 24 cm⁻¹, is too near zero to tell whether the crystal would distort.", "The remaining notes are on the crystal's structure and ground state.", "The crystal's relaxation moved far from the starting structure.", "Learned potentials relaxed some other structures of this formula and put them higher, and DFT didn't calculate them, so one may still be lower.", "The ground state's band edges weren't searched for again with spin–orbit coupling, so its gap with that may be too wide.", "Without spin–orbit coupling, a wide gap in r²SCAN of an oxide of Bi is typically within about 10% of the measured edge of absorption."]}, "run_times": {"this_property": ["r²SCAN DFPT Γ-point phonons, permittivity and Born charges with their ground state (39 atoms, 3×3×3 k-mesh, further k-points of its own for the field's response): 19 s on one H100 GPU.", "r²SCAN single point with Berry-phase polarisation, 13 runs (39 atoms, 3×3×3 k-mesh): 39 to 68 s each on 16 vCPUs (Intel Xeon), summing to 11 min.", "Together these used 2.9 vCPU-hours and 19 s of an H100."]}}